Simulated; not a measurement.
{"series": "The residual resistivity of Rh (fcc) with Hf on sites of Rh", "what_changes": "their number", "about": "These values are gathered from the members' own records, and the series may have further members that aren't given here. A pair of members is compared in the methods that have both. The methods disagree on it if two put it in opposite orders, each by more than any stated margin, and it's otherwise too close to tell if one is within that margin. Signs are counted likewise. A percentage is null where the mean size is within the margin. Agreement between methods doesn't show that they're right.", "quantities": [{"quantity": "the residual resistivity, in µΩ·cm", "methods_and_checks": ["The Kubo–Greenwood formula on plane-wave DFT in VASP, with our own extrapolation from an added scattering rate η to none, in three random supercells of about 200 sites, with their atoms at rest after relaxations by a learned potential and then PBEsol. The cells' scatter leaves a value unsure by several per cent or more, in all the methods alike, so close members' order is unsure. We didn't calculate whether a crystal would hold so much disorder. We compared about 680 of our results with about 3 defects for each 100 sites, in PBEsol, with the dilute limit by another method and program, which they needn't match exactly. In hosts with ample carriers, about 530 defects with no spin gave a median of 0.99 times that limit, with four fifths between 0.78 and 1.22 times, and all between 0.3 and 2.5. Another 70 weak scatterers, whose limit is under 5 µΩ·cm, gave 0.8 to 2.3 times, and 34 that were run with spin 0.2 to 1.9. In semimetals and other hosts with few carriers, 46 gave 0.1 to 3.3 times. That leaves out the cases that we call unresolved and ten whose guests lay in another place, and no larger amount was compared. The functionals share these errors, so their spread is no bound on them. This method narrowly passed its lab check on crystals. r²SCAN (or PBEsol, for three with moments) was off by a factor of 1.32 on average, where our limit for passing is 1.35, against the measured residual resistivities of 21 crystals with 2 to 26% of vacancies or solutes. It gave 0.6 to 1.3 times the measured value, but 3.5 times for one nitride whose perfect crystal is unstable. It put in the right order all ten pairs that differ only in amount, and whose measured values differ by over 20%. None had interstitials or exchanged atoms, and none was of NiAl, TiN, Ru, Mo, Rh or Ir."], "members": [{"member": "2.9 for each 100 of all its sites", "r²SCAN": 8.5, "PBEsol": 8.5, "LDA": 8.5}, {"member": "12.0 for each 100 of all its sites", "r²SCAN": 39.3, "PBEsol": 38.3, "LDA": 38.1}], "agreement": {"margin": 2.0, "all methods": {"on_each_member's_sign": {"agree": 2, "disagree": 0}, "on_each_pair's_order": {"agree": 1, "disagree": 0}}, "PBEsol against r²SCAN": {"on_each_member's_sign": {"agree": 2, "disagree": 0}, "on_each_pair's_order": {"agree": 1, "disagree": 0}, "mean_difference": -0.5, "mean_absolute_difference_as_percent_of_the_mean_size": 2.1, "mean_absolute_difference_in_changes_between_members_as_percent_of_their_mean_size": 3.2}, "LDA against r²SCAN": {"on_each_member's_sign": {"agree": 2, "disagree": 0}, "on_each_pair's_order": {"agree": 1, "disagree": 0}, "mean_difference": -0.6, "mean_absolute_difference_as_percent_of_the_mean_size": 2.5, "mean_absolute_difference_in_changes_between_members_as_percent_of_their_mean_size": 3.9}}}]}